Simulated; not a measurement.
{"formula": "NaTl2VBr6", "space_group": "R-3", "property": "Bader charges", "method": {"name": "r²SCAN+U+rVV10 (U = 1 eV on V), with Bader's analysis of the density", "program": "our DFT code", "known_error": "In our tests on over 100 crystals, our DFT code's and VASP's mean charges of an element differed by 0.01 e in the median, and by about 0.3 e at most, in perchlorates, where our DFT code's match a calculation with all the electrons."}, "notes": ["A Bader charge is not an oxidation state: in a salt it's usually smaller, and in an alloy it also counts how the atoms share the space.", "Our own script averages the atoms' charges, and gives any maximum of the density on a bond between two like atoms of a non-metal or metalloid to those atoms.", "The values leave out spin–orbit coupling.", "The remaining notes are on the crystal's structure and ground state.", "In our tests on five chlorides and bromides, the gap in r²SCAN with a U was up to 1.5 eV too narrow.", "r²SCAN+U+rVV10 can choose the wrong magnetic order, or give one to a crystal that really has none."], "caution": "The crystal's structure or ground state is in some doubt; see the notes after the results.", "values": {"mean_charges_e": {"Na": 0.87, "Tl": 0.73, "V": 1.65, "Br": -0.66}, "mean_basin_volumes_Å3": {"Na": 9.1, "Tl": 32.4, "V": 10.2, "Br": 35.3}}, "structure": {"cell": {"a": 7.659, "c": 17.471}, "sites": [["Na", "3a", 0, 0, 0], ["Tl", "6c", 0, 0, 0.2549], ["V", "3b", 0, 0, 0.5], ["Br", "18f", 0.0283, 0.4441, 0.2494]], "relaxed_in": "r²SCAN+U+rVV10 (U = 1 eV on V)", "starting_structure": "a calculated one from the Alexandria database"}, "ground_state": {"method": "r²SCAN+U+rVV10", "program": "our DFT code", "energy_above_hull_meV_per_atom": 18, "magnetic_order": "ferromagnetic", "kind_of_order_is_decided_in_this_method": false}, "notes_on_the_results": {"notes": ["The remaining notes are on the crystal's structure and ground state.", "The magnetic order is undecided, since the lowest states are too close to rank with confidence. The spins lie 7.3 Å or more apart and hardly couple, so they would be paramagnetic at all but the lowest temperatures.", "The gap depends on the order: in r²SCAN+U+rVV10 and on the same k-points, another state, with opposed spins and no net moment, has a gap that is 0.15 eV wider."]}, "run_times": {"this_property": ["Our DFT code, r²SCAN+U+rVV10 single point with Bader charges (10 atoms, 162 k-points, spin-polarised): 28 s on 16 vCPUs (Intel Xeon)."]}}